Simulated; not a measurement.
{"formula": "Ag2Sb2S5", "space_group": "P-1", "property": "band gap", "method": {"name": "HSE06, without phonons or spin–orbit coupling, but for the values that name the coupling", "program": "dft", "known_error": "In our tests on 80 compounds of Cu or Ag, HSE06 missed the measured gap by 0.35 eV on average, and was usually too narrow."}, "notes": ["The change that spin–orbit coupling makes to the gap is from HSE06 made self-consistent with it.", "Coordinates of k are in the reciprocal axes of the conventional cell."], "values": {"band_gap_eV": 1.1, "gap_type": "indirect", "valence_top_at": "zone-boundary point k = (0.5, 0, −0.5)", "conduction_bottom_at": "zone-boundary point k = (0, 0.5, 0)", "least_direct_gap_eV": 1.7, "least_direct_gap_at": "zone-boundary point k = (0, 0.5, 0)", "band_gap_with_spin_orbit_eV": 1.04, "least_direct_gap_with_spin_orbit_eV": 1.64}, "structure": {"cell": {"a": 4.343, "b": 7.182, "c": 8.009, "alpha": 107.71, "beta": 100.53, "gamma": 104.02}, "sites": [["Ag", "2i", 0.48, 0.062, 0.8281], ["Sb", "2i", 0.167, 0.3876, 0.2743], ["S", "1a", 0, 0, 0], ["S", "2i", 0.4615, 0.7437, 0.5547], ["S", "2i", 0.4261, 0.4119, 0.8597]], "relaxed_in": "r²SCAN", "starting_structure": "a calculated one from the Alexandria database"}, "ground_state": {"method": "r²SCAN", "program": "dft", "energy_above_hull_meV_per_atom": 100, "band_gap_eV": 0.72, "band_gap_with_spin_orbit_eV": 0.67, "magnetic_order": "none"}, "run_times": {"this_property": ["HSE06 single point with band energies, 2 runs (9 atoms): 14 s (24 k-points, bands at 1 k-point) and 25 s (72 k-points, bands at 5 k-points) on 16 vCPUs (AMD EPYC).", "HSE06 single point (9 atoms, 72 k-points): 17 s on 16 vCPUs (AMD EPYC).", "HSE06+SOC single point with band energies (9 atoms, 24 k-points, bands at 1 k-point): 58 s on 16 vCPUs (AMD EPYC).", "Together these used 30 vCPU-minutes."]}}